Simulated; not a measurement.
{"formula": "Tl2PaCl6", "space_group": "P2_1/c", "property": "orbital make-up of the electronic states", "method": {"name": "r²SCAN+rVV10, with Löwdin's projections of the states", "program": "our DFT code", "known_error": "In our tests on 61 crystals, our DFT code and VASP agreed within 0.05 eV on a centre and 1 point on a share nine times in ten, but another choice of orbitals often changes a share by 10 to 60% of itself, and typically moves a centre by 0.1 eV, or by 0.3 for an early metal's d and 0.7 for a metal's p."}, "notes": ["Our DFT code projects the states on free atoms' orbitals, made orthogonal by Löwdin's method, and our own script averages over energy, so counts and shares are approximate.", "A shell's centre is the mean energy of the middle 80% of its filled states, over all its element's atoms, and its marks are the means around their 10% and 90% points. Its count includes its share of the bonds, so a formally empty shell has one too.", "Energies are from the valence-band top, and states are counted down to −12 eV, or −17 for Tl 6s, Tl 6p, Pa 6d and Cl 3p. A shell may have gaps between its marks, so its centre is a mean and needn't be a level. Weight in a distant band can pull a mark far out, and the centre too.", "In reality the 5f states of Pa are much changed by spin–orbit coupling and by correlation, which are left out, so their figures are only a rough guide.", "The shares of the highest filled and the lowest empty state are means over any states that are degenerate with them. Those within 0.3 eV can differ, since a flatter band nearby can outweigh that state.", "The rest of the states lies in shells that aren't named, such as most elements' outer s, or in no orbital, as between the atoms. Most metals' empty p shells aren't projected on, so their neighbours' counts and shares take in part of that weight.", "The d shell of Pa is wide enough to take in part of the neighbours' states, so its weight in the filled states can be too high.", "These states are calculated without spin–orbit coupling, which would split Tl 6p.", "The remaining notes are on the crystal's structure and ground state.", "Few compounds of Pa have been made, so a missing competing phase is likelier than usual.", "A partly filled 5f shell has several states in r²SCAN, and a calculation can end in one that is up to 0.1 eV per atom above the lowest, with another gap and another ranking of the magnetic orders.", "r²SCAN puts the filled 5f levels of protactinium too high and the empty ones too low, so the real gap may be much wider than r²SCAN's, as it was by 1.5 to 2 eV in our tests of three dioxides.", "With spin–orbit coupling a gap in r²SCAN+rVV10 is usually too narrow, so it needn't be nearer the real one than the gap without.", "r²SCAN+rVV10 can choose the wrong magnetic order, or give one to a crystal that really has none."], "caution": "The crystal's structure or ground state is in some doubt; see the notes after the results.", "values": {"filled_shells": {"Tl 6s": {"electrons_per_atom": 2.0, "centre_eV": -5.21, "lower_mark_eV": -6.6, "upper_mark_eV": -2.9}, "Tl 6p": {"electrons_per_atom": 0.6, "centre_eV": null, "lower_mark_eV": null, "upper_mark_eV": -3.8}, "Pa 6d": {"electrons_per_atom": 2.2, "centre_eV": null, "lower_mark_eV": null, "upper_mark_eV": -4.1}, "Pa 5f": {"electrons_per_atom": 1.8, "centre_eV": -1.66, "lower_mark_eV": -4.2, "upper_mark_eV": 0.0}, "Cl 3p": {"electrons_per_atom": 5.3, "centre_eV": -4.14, "lower_mark_eV": -5.4, "upper_mark_eV": -3.3}}, "shares_within_0.3_eV_of_the_valence_band_top_percent": {"Pa 5f": 99, "Tl 6p": 1}, "shares_within_0.3_eV_of_the_conduction_band_bottom_percent": {"Pa 5f": 85, "Cl 3p": 11, "Tl 6p": 2, "the rest": 3}, "shares_of_the_highest_filled_state_percent": {"Pa 5f": 99, "Tl 6s": 1}, "shares_of_the_lowest_empty_state_percent": {"Pa 5f": 83, "Cl 3p": 10, "Tl 6p": 4, "the rest": 3}}, "structure": {"cell": {"a": 7.184, "b": 7.418, "c": 12.395, "beta": 124.42}, "sites": [["Tl", "4e", 0.2699, 0.0623, 0.7531], ["Pa", "2a", 0, 0, 0], ["Cl", "4e", 0.1788, 0.0081, 0.2536], ["Cl", "4e", 0.2355, 0.7058, 0.0351], ["Cl", "4e", 0.3356, 0.2014, 0.0368]], "relaxed_in": "r²SCAN+rVV10", "starting_structure": "a calculated one from the Alexandria database"}, "ground_state": {"method": "r²SCAN+rVV10", "program": "our DFT code", "energy_above_hull_meV_per_atom": 0, "magnetic_order": "antiferromagnetic", "kind_of_order_is_decided_in_this_method": false}, "notes_on_the_results": {"notes": ["Part of Tl 6p lies far down, among the s bands, which pull its lower mark down to −16.2 eV, and can pull its centre too, which comes out at −6.41 eV, so neither is given as a value.", "Part of Pa 6d lies far down, among the s bands, which pull its lower mark down to −16.5 eV, and can pull its centre too, which comes out at −7.16 eV, so neither is given as a value.", "The remaining notes are on the crystal's structure and ground state.", "The crystal's relaxation moved far from the starting structure.", "The ground state's moments on protactinium are the spins alone, without the orbital moments that spin–orbit coupling brings. The real moments on protactinium, and their order, may be quite different, or they may vanish.", "The magnetic order is undecided, since the lowest states are too close to rank with confidence. The spins lie 7.2 Å or more apart and hardly couple, so they would be paramagnetic at all but the lowest temperatures.", "The gap depends on the order: in r²SCAN+rVV10 and on the same k-points, another state, with a net moment of 1.0 μB per formula unit, has a gap that is 0.07 eV narrower."]}, "run_times": {"this_property": ["Our DFT code, r²SCAN+rVV10 single point with density of states (18 atoms, 48 k-points, 384-point k-mesh for the density of states, spin-polarised): 3.9 min on 16 vCPUs (Intel Xeon)."]}}